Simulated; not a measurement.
{"formula": "BaSm2ZnO5", "space_group": "Pnma", "property": "relaxed structure and ground state", "method": {"name": "revPBE", "program": "our DFT code", "in_general": "The crystal is relaxed with density functional theory in our DFT code, a plane-wave PAW code, using revPBE, a GGA functional, with spin. DFT starts from a learned potential's guess (PET-MAD or PET-OMat) where that lies near the starting structure, and from the starting structure too where the guess goes far. A few collinear magnetic orders are tried wherever a moment survives, and the relaxation keeps the starting symmetry unless such an order lowers it. All this is at 0 K, for perfectly ordered crystals, without zero-point energy, spin–orbit coupling, a Hubbard U or long-range dispersion forces.", "caveats": ["Holding 4f in the core can leave false steps in formation energy against La and Lu, which keep it in the valence. We haven't measured them in revPBE. A frozen 4f shell overstates the lanthanides' contraction. In our r²SCAN tests against measured cells, insulators' volumes were typically 2% too large with Pr or Nd and 1 to 2% too small with Dy to Tm, against 0.5% too large with Y, La or Lu.", "Our PAW files hold the 4f electrons of Sm in the core, as those of a trivalent ion, so its 4f moments and levels are left out unless a method treats that shell by name."]}, "notes": ["Sm is calculated as trivalent, with its 4f electrons held in the core, so their moment and levels are left out. Its PAW file is pslibrary's, regenerated by Quantum ESPRESSO 7.5's atomic code with an added f projector that was set by agreement with VASP.", "Holding 4f in the core can leave false steps in formation energy against La and Lu, which keep it in the valence. We haven't measured them in revPBE. A frozen 4f shell overstates the lanthanides' contraction. In our r²SCAN tests against measured cells, insulators' volumes were typically 2% too large with Pr or Nd and 1 to 2% too small with Dy to Tm, against 0.5% too large with Y, La or Lu."], "values": {"volume_Å3_per_atom": 15.29, "density_g_per_cm3": 7.04, "formation_energy_eV_per_atom": -2.632, "band_gap_eV": 3.04, "least_direct_gap_eV": 3.04, "magnetic_order_without_4f_moments": "none"}, "structure": {"cell": {"a": 12.738, "b": 5.887, "c": 7.34}, "sites": [["Ba", "4c", 0.0997, 0.25, 0.0767], ["Sm", "4c", 0.208, 0.25, 0.6159], ["Sm", "4c", 0.4254, 0.25, 0.8981], ["Zn", "4c", 0.3507, 0.25, 0.3075], ["O", "4c", 0.4026, 0.25, 0.5664], ["O", "8d", 0.0665, 0.5049, 0.6645], ["O", "8d", 0.2241, 0.0037, 0.3511]], "relaxed_in": "revPBE", "starting_structure": "a measured one from the Crystallography Open Database", "before_relaxation": {"space_group": "Pnma", "cell": {"a": 12.588, "b": 5.812, "c": 7.204}, "sites": [["Ba", "4c", 0.0988, 0.25, 0.0754], ["Sm", "4c", 0.208, 0.25, 0.6186], ["Sm", "4c", 0.425, 0.25, 0.8965], ["Zn", "4c", 0.3501, 0.25, 0.311], ["O", "4c", 0.4004, 0.25, 0.5663], ["O", "8d", 0.0708, 0.5226, 0.6692], ["O", "8d", 0.2174, 0.002, 0.3566]]}}, "measured": ["Measured at an unlisted temperature: a = 12.588 Å, b = 5.812 Å and c = 7.204 Å (Kaduk et al., Journal of Research of the National Institute of Standards and Technology, 1999; COD 1521347). The relaxed volume is 4.4% larger. In the measured cell, the relaxed fractional coordinates put every atom within 0.13 Å of its measured place."], "notes_on_the_results": {"notes": ["Relaxed BaSm₂ZnO₅: space group Pnma, 36 atoms in the primitive cell, 15.29 Å³ per atom, 7.04 g/cm³", "Neighbours: Ba has 11 O at 2.72 to 3.40 Å and 1 Zn at 3.28 Å. Sm1 and Sm2 have 7 O at 2.37 to 2.50 Å and 1 Zn at 2.90 to 3.15 Å. Zn has 5 O (1 at 2.01, 2 at 2.07 and 2 at 2.19 Å) and 2 Sm at 2.90 and 3.15 Å [ZnO₅ square pyramid]. O1 has 1 Zn at 2.01 Å, 2 Sm at 2.45 and 2.50 Å and 3 Ba (1 at 2.72 and 2 at 2.94 Å). O2 and O3 have 1 Zn at 2.07 to 2.19 Å, 3 Sm at 2.37 to 2.44 Å and 2 Ba at 2.94 to 3.40 Å. The shortest Sm–Sm distance is 3.46 Å and Ba–Sm 3.65 Å.", "Formation energy: −2.632 eV per atom, from bcc Ba (space group Im-3m), rhombohedral Sm (space group R-3m), hcp Zn (space group P6_3/mmc) and O₂ molecules.", "Magnetism: no moments survive from a start with parallel spins. Sm's 4f moment is left out, since its 4f electrons are held in the core.", "Band gap (revPBE): 3.04 eV, direct, at Γ."]}, "run_times": {"this_calculation": ["The learned potential PET-OMat, first guess at the structure, which DFT may not use (36 atoms): 8 s on 4 vCPUs (Intel Xeon).", "Our DFT code, revPBE single point (36 atoms, 16 k-points, spin-polarised): 33 s on 4 vCPUs (AMD EPYC).", "Our DFT code, revPBE single point (36 atoms, 105 k-points): 13 s on 16 vCPUs (AMD EPYC).", "Our DFT code, revPBE relaxation (36 atoms, 16 k-points, 7 steps): 98 s on 4 vCPUs (AMD EPYC).", "Our DFT code, revPBE single point with band energies (36 atoms, 16 k-points, bands at 58 k-points): 18 s on 16 vCPUs (AMD EPYC).", "Our DFT code, revPBE single point with band energies, 2 runs (36 atoms, 16 k-points): 27 s (bands at 12 k-points) and 29 s (bands at 15 k-points) on 4 vCPUs (AMD EPYC).", "Together these used 21 vCPU-minutes."]}}